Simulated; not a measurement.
{"formula": "Ba4BiSbO", "space_group": "I4mm", "property": "Mössbauer parameters", "of": {"nucleus": "121Sb"}, "method": {"name": "r²SCAN+rVV10", "program": "dft", "known_error": "In our tests its isomer shifts missed 16 measured ones by 0.5 mm/s on average, and its quadrupole couplings missed 83 measured ones of various elements, three of them Sb's, by 10% in the median."}, "notes": ["The parameters are for atoms at rest. Velocities are for the γ ray of 37.13 keV. The coupling is eQVzz, for the ground level's tabulated quadrupole moment Q of −543 mb (Stone, IAEA, INDC(NDS)-0833, 2021).", "The isomer shift is against InSb, from the density at the nucleus by a straight line that is fitted to the measured shifts of 16 sites. In our tests that line put InSb itself at +0.47 mm/s, and not at zero. How well it ranks similar crystals hasn't been tested.", "Spin–orbit coupling is left out, which can move the gradients at and beside Bi and Sb. In our tests it moved some heavy elements' by next to nothing, and Bi's in Bi₂Se₃ by over half.", "The remaining notes are on the crystal's structure and ground state.", "The ground state's two gaps alone don't show whether spin–orbit coupling has inverted the bands.", "Without spin–orbit coupling, the gap in r²SCAN+rVV10 of a compound of Pb, Bi or Po can be far wider than the real one, as it is in PbTe and Bi₂Te₃.", "With spin–orbit coupling a gap in r²SCAN+rVV10 is usually too narrow, unless the bands are inverted, so it needn't be nearer the real one than the gap without."], "caution": "The crystal's structure or ground state is in some doubt; see the notes after the results.", "structure": {"cell": {"a": 5.237, "c": 18.7}, "sites": [["Ba", "2a", 0, 0, 0], ["Ba", "2a", 0, 0, 0.3462], ["Ba", "4b", 0, 0.5, 0.1625], ["Bi", "2a", 0, 0, 0.8028], ["Sb", "2a", 0, 0, 0.5291], ["O", "2a", 0, 0, 0.1426]], "relaxed_in": "r²SCAN+rVV10", "starting_structure": "a calculated one from the Open Quantum Materials Database"}, "values": {"sites": {"Sb": {"isomer_shift_mm_per_s": 1.29, "quadrupole_coupling_mm_per_s": 1.11, "Vzz_1e21_V_per_m2": -2.53, "asymmetry": 0, "Vzz_axis": "along c (towards a neighbouring Ba)"}}}, "ground_state": {"method": "r²SCAN+rVV10", "program": "dft", "energy_above_hull_meV_per_atom": 0, "magnetic_order": "none"}, "notes_on_the_results": {"notes": ["By Löwdin's projections, Sb's valence shell holds 1.52 s and 4.00 p electrons, of which the p orbital along the axis of Vzz holds 1.33 electrons, and the two across it 1.33 each on average. These counts move charge from anions to cations, so they compare only between sites with like neighbours, and to about 0.03 electron. In our tests an imbalance of under 0.2 electron followed the gradient poorly. In a few test crystals an s electron was worth about −19 mm/s of shift, and a p electron +1.", "The remaining notes are on the crystal's structure and ground state.", "The crystal's relaxation moved far from the starting structure."]}, "run_times": {"this_property": ["r²SCAN+rVV10 single point with electric field gradients (7 atoms, 147 k-points): 18 s on 4 vCPUs (AMD EPYC).", "r²SCAN+rVV10 single point (7 atoms, 147 k-points): 16 s on 4 vCPUs (AMD EPYC).", "Together these used 2.3 vCPU-minutes."]}}